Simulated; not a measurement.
{"subject": "Diffusion of one Ti adatom on Au(111) under 3% of biaxial tension", "series": ["Adatoms on Au(111) under 3% of biaxial tension, in which the adatom changes", "Ti adatoms on Au(111), under strain, in which the biaxial strain changes"], "substrate": "The cell has Au₆₄ and one adatom, in 11.95 × 11.95 Å at 60°, and is 22.6 Å high. It was cut from the fcc crystal (a = 4.101 Å in r²SCAN+rVV10), with close-packed rows along x, and its lowest 32 atoms are held. The clean slab was relaxed in each semilocal method, also from one random shake, which found nothing lower by over 0.02 eV. No other reconstruction was tried, whatever the real face does.", "method": {"r²SCAN+rVV10": "Plane-wave PAW in the DFT code, with a cutoff of 450 eV (the middle of a smooth one), 3 × 3 k-points centred on Γ, Gaussian smearing of 0.15 eV extrapolated to zero, and a dipole correction. Spin is collinear, with a free moment. Each site and saddle is converged to 0.03 eV/Å on DFT's own forces, and each saddle's DFT curvature along its path is negative or nearly zero, unless a doubt says otherwise. Forces had an SCF tolerance of 1e-6 eV an atom, which is looser than the default. Each energy had the default, and the program's search for lower electronic states.", "PBEsol": "Converged in the same way at its own lattice constant (-0.4%), with a cutoff of 420 eV. Its points began at r²SCAN+rVV10's, and it had no search of its own for other sites or paths.", "RPBE": "Converged in the same way at its own lattice constant (+2.4%), with a cutoff of 420 eV. r²SCAN+rVV10's points didn't give its barriers, so it had a search of its own, from those paths.", "search": "The learned potential PET-MAD-S v1.6.0 and then PET-OMat-S v1.0.0, corrected to this case's 26 r²SCAN+rVV10 points, proposed the structures. From 6 unlike places it found 2 sites and traced 2 paths between sites, and 4 exchanges with one surface atom, of which DFT followed the lowest if it came within about 0.6 eV of the hops. Every energy here is DFT's, but which sites a saddle joins, and the stability of each point in other directions, rest on that corrected potential.", "left_out": "The energies have no zero-point or thermal part, and no spin–orbit coupling. The cell is neutral, and the surface has no defects but those named."}, "known_errors": ["No measurement on a strained, capped, alloyed or partly covered metal was compared. Against 87 measured barriers on flat faces, mostly of metals, r²SCAN+rVV10's median error is 26% (0.08 eV), more often too high than too low, which misses our mark of 20%. Between cases that share an adatom or a substrate and differ by over 0.1 eV, it has the right order in 169 of 186 pairs, with a mean error of 47% of the mean difference. The measurements have errors too, and those of different laboratories sometimes differ severalfold. On the 67 that all three have, the median errors are 25% in r²SCAN+rVV10, 26% in PBEsol and 19% in RPBE.", "Against 26 measured adsorption energies of metal atoms, nearly all on metals, r²SCAN+rVV10's median error is 26% (0.53 eV; always guessing the measured median gives 15%), and it binds too strongly in 21. That misses our mark of 10%.", "A harder search from other starts, begun on another potential, was made for 24 random cases of this sort. It changed none of 31 barriers by over 0.03 eV, and 2 more had a value in only one of the searches. Rearranged structures are only met by chance, and it met one over 0.1 eV below the usual search's lowest in 1 of those cases. In one its lowest site was 1.6 eV (20%) higher.", "In 15 random cases on flat metals, two more layers with a finer k-mesh and more vacuum changed barriers by a mean of 0.01 eV (2% of their mean size) and at most 0.03 eV, and adsorption energies by a mean of 0.04 eV (1% or less of their mean size) and at most 0.14 eV. In 1 case the larger cell gave no barrier. In one more the two cells' lowest sites were unlike structures, 2.8 eV apart.", "In 11 random cases on flat metals, a wider cell changed barriers by a mean of 0.01 eV (3% of their mean size) and at most 0.07 eV, and adsorption energies by a mean of 0.04 eV (1% of their mean size) and at most 0.11 eV. In one more the two cells' lowest sites were unlike structures, 1.1 eV apart."], "meanings": "An adsorption energy is from the clean slab and the free atom, and is negative where the atom binds. A barrier for hopping is the highest saddle on the lowest route that was found from the adatom's lowest site to a copy of it, less that site's energy. A structure counts as rearranged, and not as a site, if an atom of the slab has left its place, or if the adatom lies over 2 Å below where it would touch the slab from above (by covalent radii). In an exchange the adatom takes a surface atom's place, and that atom becomes the adatom. Its barrier also counts from the lowest site.", "doubts": ["Some of these results are doubtful; see the notes after them."], "energies_eV": {"barrier for hopping, in the easiest direction": {"r²SCAN+rVV10": 0.124, "PBEsol": 0.256}, "barrier for exchange with a surface atom": {"r²SCAN+rVV10": 0.085, "PBEsol": 0.077}, "adsorption energy": {"r²SCAN+rVV10": -3.925, "PBEsol": -4.615}, "energy after an exchange, from the adatom's lowest site": {"r²SCAN+rVV10": -1.133}, "adsorption energy in the rearranged structure": {"r²SCAN+rVV10": -5.073}}, "not_found": ["RPBE has no barrier for hopping in the easiest direction, as the starts that were followed sank or reacted on the learned potential. That is no proof that DFT has no site on the surface."], "agreement_between_methods": ["The barrier for hopping spans 0.132 eV among these 2 methods, or 69% of their mean size.", "The adsorption energy spans 0.690 eV among these 2 methods, or 16% of their mean size.", "Of the easiest hop and exchange, exchange is lower in r²SCAN+rVV10 and PBEsol.", "They agree on the sign of each energy that more than one of them gives."], "rates_per_second": {"about": "At 25, 100, 250 and 400 °C, for crossing one copy of that saddle from the site that its barrier counts from, by transition-state theory with no tunnelling or recrossing. Every method takes r²SCAN+rVV10's prefactors, which treat the adatom alone, on a held slab, as a quantum harmonic oscillator. The prefactors haven't been checked against measurements, and an error of 0.1 eV in a barrier changes a rate 49-fold at 25 °C and 5.6-fold at 400 °C.", "hopping, in the easiest direction": {"prefactor": "4.1e12, 4.1e12, 4.1e12, 4.1e12 (from vibrations of 4.6, 5.4 and 5.4 THz at the site, and 5.6 and 5.8 THz across the saddle)", "note": "The barrier is under 3 kT from 250 °C in r²SCAN+rVV10. The motion is then no longer by separate hops, and the rate is only a scale.", "r²SCAN+rVV10": "3.3e10, 8.7e10, 2.6e11, 4.8e11", "PBEsol": "2.0e8, 1.4e9, 1.4e10, 5.0e10", "fastest_over_slowest": "1.7e2, 61, 19, 9.7"}, "exchange with a surface atom": {"prefactor": "4.1e12, 4.1e12, 4.1e12, 4.1e12 (assumed to be that for hopping in the easiest direction, so these rates may be tenfold off or more)", "note": "The barrier is under 3 kT from 25 °C in PBEsol, and from 100 °C in r²SCAN+rVV10. The motion is then no longer by separate hops, and the rate is only a scale.", "r²SCAN+rVV10": "1.5e11, 2.9e11, 6.2e11, 9.5e11", "PBEsol": "2.1e11, 3.8e11, 7.4e11, 1.1e12", "fastest_over_slowest": "1.4, 1.3, 1.2, 1.1"}}, "routes_in_r²SCAN+rVV10": {"barrier for hopping, in the easiest direction": "Routes of this height span the whole plane. On the corrected potential one of them has 2 moves, of 1.7 and 1.7 Å, and advances by (-1.5, 2.6) Å.", "barrier for exchange with a surface atom": "On the corrected potential the Au atom that is pushed out ends 2.9 Å from where the adatom was."}, "sites_and_saddles_in_r²SCAN+rVV10": {"lowest site": {"place": "an hcp hollow (above an atom of the second layer)", "nearest_neighbours_A": "1 Au at 2.51, 2 Au at 2.52", "height_over_the_clean_slab's_outermost_atom_A": 1.36, "most_displaced_atom_of_the_slab": "Au, by 0.45 Å", "adatom's_Bader_charge_e": 1.34, "adatom's_Hirshfeld_moment_muB": 1.55, "cell's_moment_muB": 2.07, "change_in_the_work_function_eV": -0.46, "atoms_around_the_adatom_A": "Ti 0.00 0.00 0.00; Au 1.87 1.08 -1.29; Au -1.88 1.07 -1.29; Au 0.00 -2.16 -1.29; Au 0.00 -0.01 -3.44; Au 0.00 3.32 -1.31; Au 2.88 -1.67 -1.31; Au -2.89 -1.67 -1.32"}, "saddle of the hop": {"energy_over_the_lowest_site_eV": 0.124, "place": "a bridge", "nearest_neighbours_A": "2 Au at 2.52, 1 Au at 2.79, 1 Au at 2.88", "height_over_the_clean_slab's_outermost_atom_A": 1.7, "most_displaced_atom_of_the_slab": "Au, by 0.41 Å", "adatom's_Bader_charge_e": 1.27, "adatom's_Hirshfeld_moment_muB": 1.71, "cell's_moment_muB": 2.12, "change_in_the_work_function_eV": -0.68, "adatom's_rough_share_of_the_motion_along_the_path": 0.56, "atoms_around_the_adatom_A": "Ti 0.00 0.00 0.00; Au 1.90 -0.16 -1.66; Au -1.90 -0.16 -1.66; Au 0.00 2.32 -1.54; Au 0.00 -2.45 -1.51; Au 0.00 -0.96 -3.92"}, "saddle of the exchange": {"energy_over_the_lowest_site_eV": 0.085, "nearest_neighbours_A": "1 Au at 2.48, 2 Au at 2.51, 1 Au at 2.95", "height_over_the_clean_slab's_outermost_atom_A": 0.9, "most_displaced_atom_of_the_slab": "Au, by 0.70 Å", "adatom's_Bader_charge_e": 1.45, "adatom's_Hirshfeld_moment_muB": 1.21, "cell's_moment_muB": 1.58, "change_in_the_work_function_eV": -0.19, "adatom's_rough_share_of_the_motion_along_the_path": 0.28, "atoms_around_the_adatom_A": "Ti 0.00 0.00 0.00; Au 0.00 -2.39 -0.66; Au 1.99 1.29 -0.81; Au -1.99 1.29 -0.81; Au 0.00 0.04 -2.95; Au 2.62 -1.43 -0.73; Au -2.62 -1.43 -0.73; Au 0.00 3.29 -0.82"}, "end of the exchange": {"energy_over_the_lowest_site_eV": -1.133, "nearest_neighbours_A": "1 Au at 2.55, 2 Au at 2.75, 1 Au at 2.78, 2 Au at 2.83, 1 Au at 2.92, 1 Au at 2.93", "height_over_the_clean_slab's_outermost_atom_A": -0.06, "most_displaced_atom_of_the_slab": "Au, by 2.42 Å, with its neighbours 1 Ti at 2.55, 2 Au at 2.71 Å", "place": "in the place of the atom that it pushed out", "adatom's_Bader_charge_e": 1.57, "adatom's_Hirshfeld_moment_muB": 0.96, "cell's_moment_muB": 1.4, "change_in_the_work_function_eV": -0.13, "atoms_around_the_adatom_A": "Ti 0.00 0.00 0.00; Au -1.45 -0.84 1.92; Au -0.13 1.63 -2.21; Au 1.35 -0.92 -2.21; Au -1.58 -0.91 -2.10; Au 1.38 2.47 0.10; Au 2.83 -0.04 0.10; Au -1.54 2.48 0.10; Au 1.38 -2.58 0.10; Au -3.24 0.07 0.09; Au -1.56 -2.84 0.09; Au 2.87 1.66 -2.22; Au -3.10 1.67 -2.22; Au -0.10 -3.52 -2.22"}, "other site 1": {"energy_over_the_lowest_site_eV": 0.051, "place": "an fcc hollow (above no atom of the second layer)", "nearest_neighbours_A": "3 Au at 2.52", "height_over_the_clean_slab's_outermost_atom_A": 1.5, "most_displaced_atom_of_the_slab": "Au, by 0.41 Å", "adatom's_Bader_charge_e": 1.32, "adatom's_Hirshfeld_moment_muB": 1.57, "cell's_moment_muB": 1.88, "change_in_the_work_function_eV": -0.54, "atoms_around_the_adatom_A": "Ti 0.00 0.00 0.00; Au 0.00 2.11 -1.38; Au 1.83 -1.06 -1.38; Au -1.83 -1.06 -1.38; Au 2.89 1.67 -1.45; Au -2.89 1.67 -1.45; Au 0.00 -3.34 -1.45; Au -1.44 0.83 -3.72; Au 1.44 0.83 -3.72; Au 0.00 -1.66 -3.72"}, "rearranged structure": {"energy_over_the_lowest_site_eV": -1.148, "nearest_neighbours_A": "1 Au at 2.54, 1 Au at 2.71, 4 Au at 2.79, 2 Au at 2.93", "height_over_the_clean_slab's_outermost_atom_A": -0.07, "most_displaced_atom_of_the_slab": "Au, by 2.39 Å, with its neighbours 1 Ti at 2.54, 2 Au at 2.71 Å", "adatom's_Bader_charge_e": 1.59, "adatom's_Hirshfeld_moment_muB": 0.87, "cell's_moment_muB": 1.13, "change_in_the_work_function_eV": -0.17, "atoms_around_the_adatom_A": "Ti 0.00 0.00 0.00; Au 0.00 -1.72 1.88; Au 0.00 1.55 -2.23; Au 1.45 -1.03 -2.15; Au -1.45 -1.03 -2.15; Au 1.47 2.37 0.12; Au -1.47 2.37 0.12; Au 2.93 -0.12 0.10; Au -2.93 -0.12 0.10; Au 1.71 -2.83 0.09; Au -1.71 -2.83 0.09; Au 2.98 1.56 -2.22; Au -2.99 1.56 -2.22; Au 0.00 -3.59 -2.16"}}, "clean_surface": {"work_function_eV": {"r²SCAN+rVV10": 5.1, "PBEsol": 5.15, "RPBE": 4.85}, "top_layer's_d_band_centre_from_the_Fermi_level_eV": {"r²SCAN+rVV10": {"Au": -3.59}}}, "free_atom": {"moment_muB": {"r²SCAN+rVV10": 4.0, "PBEsol": 4.0, "RPBE": 3.7}, "note": "Each is that method's lowest state, while the real atom has 2 unpaired electrons (by ASE's table)."}, "notes_on_the_results": {"doubts": ["The search met a structure in which the atom has gone beneath the surface, or displaced or reacted with its atoms, and which is 1.15 eV lower in r²SCAN+rVV10. So any barriers are those of a metastable adatom, and the barrier to that structure, which wasn't calculated, may be lower.", "The methods give the adatom unlike spins at its lowest site, with 1.5 μB in r²SCAN+rVV10 and 0.0 μB in PBEsol."]}, "run_times": ["r²SCAN+rVV10 relaxation of a bulk metal in the DFT code (1 atoms): 8 s on 8 vCPUs (AMD EPYC).", "r²SCAN+rVV10 relaxation of a clean slab (64 atoms): 360 s on 16 vCPUs (AMD EPYC).", "search for sites and paths on the learned potential PET-MAD-S v1.6.0 (65 atoms): 96 s on 8 vCPUs (Intel Xeon).", "r²SCAN+rVV10 single points that steer the search in the DFT code, 8 runs (65 atoms): 14 to 35 s each on one H100.", "search for sites and paths on the learned potential PET-OMat-S v1.0.0, corrected to the DFT points so far, 7 runs (65 atoms): 48 to 338 s each on 8 vCPUs (AMD EPYC, Intel Xeon).", "r²SCAN+rVV10 points that settle a minimum, and its search for lower states, in the DFT code, 4 runs (65 atoms): 34 to 38 s each on one H100.", "r²SCAN+rVV10 points that settle a saddle, and its search for lower states, in the DFT code, 2 runs (65 atoms): 47 to 69 s each on one H100.", "r²SCAN+rVV10 single point of a clean slab, with the search for lower states, in the DFT code (64 atoms): 600 s on 16 vCPUs (Intel Xeon 6975P-C).", "r²SCAN+rVV10 states of a free atom in the DFT code (1 atoms): 146 s on 8 vCPUs (AMD EPYC).", "r²SCAN+rVV10 single points for the adatom's vibrations in the DFT code, 2 runs (65 atoms): 46 to 71 s each on one H100.", "PBEsol relaxation of a bulk metal in the DFT code (1 atoms): 7 s on 8 vCPUs (AMD EPYC).", "PBEsol relaxation of a clean slab, 2 runs (64 atoms): 19 to 255 s each on 16 vCPUs (AMD EPYC).", "PBEsol single point of a clean slab, with the search for lower states, in the DFT code (64 atoms): 622 s on 16 vCPUs (Intel Xeon).", "PBEsol states of a free atom in the DFT code (1 atoms): 24 s on 8 vCPUs (AMD EPYC).", "PBEsol points that settle a minimum, and its search for lower states, in the DFT code, 2 runs (65 atoms): 34 to 53 s each on one H100.", "PBEsol points that settle a saddle, and its search for lower states, in the DFT code, 2 runs (65 atoms): 39 to 62 s each on one H100.", "RPBE relaxation of a bulk metal in the DFT code (1 atoms): 7 s on 8 vCPUs (AMD EPYC).", "RPBE relaxation of a clean slab, 2 runs (64 atoms): 25 to 444 s each on 16 vCPUs (AMD EPYC, Intel Xeon).", "RPBE single point of a clean slab, with the search for lower states, in the DFT code (64 atoms): 649 s on 16 vCPUs (Intel Xeon).", "RPBE states of a free atom in the DFT code (1 atoms): 65 s on 8 vCPUs (AMD EPYC).", "RPBE points that settle a minimum, and its search for lower states, in the DFT code, 3 runs (65 atoms): 80 to 124 s each on one H100.", "RPBE points that settle a saddle, and its search for lower states, in the DFT code, 2 runs (65 atoms): 40 to 167 s each on one H100.", "RPBE single points that steer the search in the DFT code, 2 runs (65 atoms): 13 to 15 s each on one H100."]}